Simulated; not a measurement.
{"formula": "Ba4Ag3Ge20", "space_group": "Pm-3n", "property": "sound speeds, the Debye temperature, and rough estimates of the thermal conductivity", "method": {"name": "Christoffel's equation for sound, starting from the crystal as relaxed in r²SCAN+D4", "program": "dft", "in_general": "The elastic constants, from strained cells in the ground state's own method, give the speeds and the Debye temperature. Cahill's model gives the conductivity of a glass, and Slack's formula a rough one for the crystal, with no scattering calculated and the anharmonicity guessed from Poisson's ratio. In our test on 51 measured crystals, with r²SCAN's elastic constants, Slack's was typically off by a factor of 2.6, either way. The ground state's own program gives the stresses. Our own scripts fit the elastic constants to them, and apply the published formulas."}, "structure": {"cell": {"a": 10.896}, "sites": [["Ba", "2a", 0, 0, 0], ["Ba", "6c", 0.25, 0, 0.5], ["Ag", "6d", 0.25, 0.5, 0], ["Ge", "16i", 0.1829, 0.1829, 0.1829], ["Ge", "24k", 0, 0.1153, 0.3063]], "relaxed_in": "r²SCAN+D4", "starting_structure": "a calculated one from the Materials Project"}, "values": {"longitudinal_sound_speed_of_a_polycrystal_in_km/s": null, "shear_sound_speed_of_a_polycrystal_in_km/s": null, "Debye_mean_of_the_sound_speeds_in_km/s": null, "highest_sound_speed_in_any_direction_in_km/s": null, "lowest_sound_speed_in_any_direction_in_km/s": null, "acoustic_impedance_of_a_polycrystal_in_MRayl": null, "Debye_temperature_from_the_elastic_constants_in_K": null, "least_lattice_thermal_conductivity_at_300_K_by_Cahill's_model_in_W/(m_K)": null, "lattice_thermal_conductivity_at_300_K_by_Slack's_formula_in_W/(m_K)": null}, "notes_on_the_results": {"notes": ["Sound, from the elastic constants by the DFT code's r²SCAN+D4: not settled. By the program dftd4, D4's coefficients change steeply with the strain, as they do at a step in that term, so the stresses give no reliable elastic constants."]}, "run_times": {"this_calculation": ["r²SCAN+D4 relaxation in a fixed cell for the elastic constants, 2 runs (54 atoms, 7×7×7 k-mesh): 20 min (7 steps) and 41 min (8 steps) on 32 vCPUs.", "r²SCAN+D4 relaxation in a fixed cell for the elastic constants (54 atoms, 7×7×7 k-mesh, 3 steps): 3.6 min on 16 vCPUs (AMD EPYC).", "r²SCAN+D4 single point for the elastic constants (54 atoms, 7×7×7 k-mesh): 2.1 min on 16 vCPUs (Intel Xeon).", "dftd4, D4 dispersion coefficients under strain (54 atoms): 2 s on 4 vCPUs (AMD EPYC).", "Together these used 34 vCPU-hours."]}}